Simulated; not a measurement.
{"formula": "UFeAs", "space_group": "C2/m", "property": "plasma frequency and Fermi velocity", "method": {"name": "r²SCAN", "program": "The DFT code and BoltzTraP2 26.3.1", "known_error": "In our tests on 28 metals, its plasma frequencies missed the measured ones by 13% in the median and were mostly too high, most of all in the magnets Fe and FeSn, at 1.7 and 2.6 times the measured."}, "notes": ["BoltzTraP2 interpolated the bands from 3812 irreducible k-points. The sums over the Fermi surface are at 300 K, without spin–orbit coupling, averaged over magnetic domains. The plasma frequency is Drude's, unscreened. All electrons are taken to have one mean free path λ, which isn't calculated. Correlations that make electrons heavier are left out.", "In reality an actinide's 5f bands are much changed by spin–orbit coupling and by correlation, which are left out, so these figures are only a rough guide wherever those bands reach the Fermi level.", "These are the figures of the magnetic order that is given, and can change much with that order.", "The remaining notes are on the crystal's structure and ground state.", "r²SCAN puts the magnetic metals Cr, Fe and Co too low in energy beside many of their compounds, so one that has been made can seem unstable, most of all where that element is among its competing phases.", "A partly filled 5f shell has several states in r²SCAN, and a calculation can end in one that is up to 0.1 eV per atom above the lowest, with another gap and another ranking of the magnetic orders. In our tests, r²SCAN's volumes for metals with moments on uranium ran from 4% too small to 7% too large.", "DFT can miss strong correlation in the 5f bands of uranium, so the real states at the Fermi level may be quite different.", "r²SCAN can give a metal moments that are too large, or that the real one lacks, and can choose the wrong order."], "caution": "Some of these results are doubtful; see the notes after them.", "structure": {"cell": {"a": 6.462, "b": 4.392, "c": 7.826, "beta": 97.65}, "sites": [["U", "2a", 0, 0, 0], ["U", "2c", 0, 0, 0.5], ["Fe", "4i", 0.2437, 0, 0.1983], ["As", "4i", 0.3802, 0, 0.7334]], "relaxed_in": "r²SCAN", "starting_structure": "a calculated one from the Alexandria database"}, "values": {"plasma_frequency_eV": 0.45, "rms_fermi_velocity_1e5_m_per_s": 1.6, "resistivity_times_mean_free_path_1e-16_ohm_m2": 431, "lowest_plasma_frequency_eV": 0.35, "highest_plasma_frequency_eV": 0.56, "resistivity_times_mean_free_path_along_best_axis_1e-16_ohm_m2": 313, "resistivity_times_mean_free_path_along_worst_axis_1e-16_ohm_m2": 665}, "ground_state": {"method": "r²SCAN", "program": "dft", "energy_above_hull_meV_per_atom": 201, "magnetic_order": "antiferromagnetic"}, "notes_on_the_results": {"notes": ["The plasma frequency is 0.56 eV at 17° from [101], 0.43 along b and 0.35 at 6° from [10−1], with a root mean square of 0.45. On their own k-mesh, these sums have 0.056 states per eV and atom at the Fermi level.", "The resistivity times λ is 313 × 10⁻¹⁶ Ω m² at 24° from the normal to the bc plane, 443 along b and 665 at 13° from [10−1], with a harmonic mean of 431.", "In this method it has few carriers, whose number rests on a slight overlap of the bands, so these figures are only rough.", "The remaining notes are on the crystal's structure and ground state.", "The ground state's moments on uranium are the spins alone, without the orbital moments that spin–orbit coupling brings. The real moments on uranium, and their order, may be quite different, and in many such metals they vanish.", "In its magnetic order, a distortion strains the crystal by up to 0.3% and shifts atoms by up to 0.01 Å, which is averaged out in the structure that is given.", "The ground state's bands, in r²SCAN, touch or overlap only slightly, and that functional can close a real gap.", "Spin–orbit coupling takes the ground state's density of states at the Fermi level from 0.07 to 0.21 per eV per atom."]}, "run_times": {"this_property": ["r²SCAN single point with band energies, 15 runs (12 atoms, 480 k-points, spin-polarised): from 1.8 min (bands at 441 k-points) to 5.3 min (bands at 544 k-points) on 16 vCPUs, summing to 61 min.", "BoltzTraP2, band interpolation and Boltzmann transport, 3 runs (12 atoms, 14 bands): from 5 s (182 irreducible k-points) to 13 s (1,322 irreducible k-points) on 4 vCPUs (AMD EPYC), summing to 24 s.", "BoltzTraP2, band interpolation and Boltzmann transport (12 atoms, 14 bands, 3,812 irreducible k-points): 27 s on 32 vCPUs (AMD EPYC).", "Together these used 16 vCPU-hours."]}}